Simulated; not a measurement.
{"formula": "MnV3Sb2(PO4)6", "space_group": "P1", "property": "band gap", "method": {"name": "HSE06, without phonons or spin–orbit coupling, but for the values that name the coupling", "program": "dft", "known_error": "In our tests on 44 magnetic insulators of 3d metals, HSE06 missed the measured gap, mostly an edge of absorption, by 0.7 eV on average, and was usually too wide."}, "notes": ["The least direct gap is taken within one spin.", "HSE06 can hold up moments and open a false gap in a compound that is really a metal, as many with one d electron or a mixed valence are.", "That is with the moments along c, and is only an estimate, since a magnet's band edges may be other states in the two methods.", "Coordinates of k are in the reciprocal axes of the conventional cell.", "The remaining notes are on the crystal's structure and ground state.", "r²SCAN+U can choose the wrong magnetic order, or give one to a crystal that really has none.", "With a U, an order of the d orbitals can distort a crystal far more than it really does."], "caution": "The crystal's structure or ground state is in some doubt; see the notes after the results.", "values": {"band_gap_eV": 1.69, "gap_type": "indirect, but nearly direct", "valence_top_at": "zone-boundary point k = (0.5, 0, 0)", "conduction_bottom_at": "zone-boundary point k = (0, 0.5, 0)", "least_direct_gap_eV": 1.71, "least_direct_gap_at": "zone-boundary point k = (0.5, 0, 0)", "band_gap_with_spin_orbit_eV": 1.69, "sizes_of_the_largest_moments_within_atomic_spheres_μB": {"Mn": 4.12, "V": 1.55}}, "structure": {"cell": {"a": 8.521, "b": 8.526, "c": 8.989, "alpha": 90.22, "beta": 118.18, "gamma": 119.86}, "sites": [["Mn", "1a", 0, 0, 0], ["V", "1a", 0.3851, 0.1956, 0.5792], ["V", "1a", 0.3881, 0.6962, 0.0834], ["V", "1a", 0.993, 0.4982, 0.4897], ["Sb", "1a", 0.7212, 0.8593, 0.5813], ["Sb", "1a", 0.7321, 0.3674, 0.0944], ["P", "1a", 0.1733, 0.7951, 0.2659], ["P", "1a", 0.1836, 0.8846, 0.7711], ["P", "1a", 0.4688, 0.5899, 0.7691], ["P", "1a", 0.4737, 0.3834, 0.2668], ["P", "1a", 0.8833, 0.2991, 0.7653], ["P", "1a", 0.8886, 0.0948, 0.2712], ["O", "1a", 0.0412, 0.592, 0.2923], ["O", "1a", 0.0668, 0.7227, 0.6002], ["O", "1a", 0.0766, 0.4596, 0.932], ["O", "1a", 0.0987, 0.1544, 0.441], ["O", "1a", 0.2554, 0.5363, 0.5974], ["O", "1a", 0.2809, 0.9494, 0.4314], ["O", "1a", 0.3129, 0.855, 0.939], ["O", "1a", 0.3142, 0.2115, 0.1024], ["O", "1a", 0.3174, 0.0734, 0.7539], ["O", "1a", 0.3446, 0.7956, 0.2519], ["O", "1a", 0.4583, 0.5531, 0.2447], ["O", "1a", 0.4754, 0.6307, 0.9356], ["O", "1a", 0.491, 0.3499, 0.4367], ["O", "1a", 0.5053, 0.4364, 0.7544], ["O", "1a", 0.6447, 0.7795, 0.7654], ["O", "1a", 0.6735, 0.2413, 0.7442], ["O", "1a", 0.7021, 0.4526, 0.2903], ["O", "1a", 0.7048, 0.9121, 0.2582], ["O", "1a", 0.8443, 0.2557, 0.2921], ["O", "1a", 0.8757, 0.3437, 0.5948], ["O", "1a", 0.891, 0.1013, 0.1042], ["O", "1a", 0.8962, 0.1205, 0.7614], ["O", "1a", 0.9872, 0.8673, 0.7659], ["O", "1a", 0.9956, 0.7833, 0.0969]], "relaxed_in": "r²SCAN+U (U = 1.7 eV on Mn and 1 eV on V)", "starting_structure": "a calculated one from the Materials Project"}, "ground_state": {"method": "r²SCAN+U", "program": "dft", "energy_above_hull_meV_per_atom": 63, "band_gap_eV": 0.46, "band_gap_with_spin_orbit_eV": 0.45, "magnetic_order": "ferromagnetic"}, "notes_on_the_results": {"notes": ["Both edges belong to the majority spin.", "Spin–orbit coupling doesn't change the gap in r²SCAN+U on this structure, and so is taken not to change HSE06's.", "The remaining notes are on the crystal's structure and ground state.", "The crystal's relaxation began in space group R3 with 36 atoms in the primitive cell, and didn't keep that symmetry."]}, "run_times": {"this_property": ["HSE06 single point with band energies (36 atoms, 3×3×3 k-mesh, bands at 8 k-points, spin-polarised): 3.0 min on 32 vCPUs (AMD EPYC)."]}}